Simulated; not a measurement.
{"formula": "C2H5CuO4P", "space_group": "P2_1/c", "property": "altermagnetism and spin splitting", "method": {"name": "r²SCAN+rVV10", "program": "dft", "known_error": "Its classing of a given order agreed with a second analysis for all 137 antiferromagnets in our tests, and r²SCAN overstated the largest splitting by 40% in the one metal that we set against photoemission (Yang et al., arXiv:2405.12575)."}, "notes": ["These values belong to the calculated collinear order, which may well not be the real one, and another order would have others.", "A mean splitting is over a k-mesh with points where symmetry allows no splitting, which in our tests made it typically 5% too low, and can hide most of a small one.", "The remaining notes are on the crystal's structure and ground state.", "r²SCAN binds monovalent Cu in oxides too weakly against divalent Cu and the metal, by about 0.1 eV for each Cu atom in our test against measurement. So it makes Cu₂O unstable against CuO and Cu, though the real one is stable.", "Without a U, the gap in r²SCAN+rVV10 of a compound with moments on an open d shell can be several times too narrow.", "r²SCAN+rVV10 can choose the wrong magnetic order, or give one to a crystal that really has none."], "caution": "Some of these results are doubtful; see the notes after them.", "structure": {"cell": {"a": 9.681, "b": 7.545, "c": 7.178, "beta": 95.34}, "sites": [["Cu", "4e", 0.0453, 0.1882, 0.0658], ["H", "4e", 0.1902, 0.562, 0.6501], ["H", "4e", 0.2015, 0.072, 0.3183], ["H", "4e", 0.3537, 0.677, 0.3721], ["H", "4e", 0.4155, 0.1453, 0.6305], ["H", "4e", 0.4588, 0.521, 0.7066], ["C", "4e", 0.3343, 0.5703, 0.271], ["C", "4e", 0.4359, 0.0376, 0.7296], ["P", "4e", 0.1603, 0.5491, 0.1686], ["O", "4e", 0.0651, 0.5064, 0.3223], ["O", "4e", 0.1252, 0.7268, 0.0713], ["O", "4e", 0.1551, 0.1043, 0.5272], ["O", "4e", 0.2118, 0.0626, 0.1819]], "relaxed_in": "r²SCAN+rVV10", "starting_structure": "a measured one from the Crystallography Open Database"}, "values": {"is_altermagnet": true, "largest_spin_moment_within_a_sphere_μB": 0.71, "wave_type": "d", "mean_splitting_in_the_top_1_eV_of_filled_states_eV": 0.016, "mean_splitting_in_the_bottom_1_eV_of_empty_states_eV": 0.001, "largest_splitting_in_those_filled_states_eV": 0.082, "is_clearly_below_other_sorts_of_order": false, "best_other_order_less_best_altermagnet_meV_per_magnetic_atom": null}, "ground_state": {"method": "r²SCAN+rVV10", "program": "dft", "energy_above_hull_meV_per_atom": 179, "magnetic_order": "antiferromagnetic", "kind_of_order_is_decided_in_this_method": false}, "notes_on_the_results": {"notes": ["In the calculated order, spins are parallel out to 3.09 Å, and opposed in all of the Cu–Cu pairs at 3.71 Å and in all at 4.74 Å. The real crystal's pattern can be another.", "It is an altermagnet, of d-wave type. No translation or inversion takes one spin's atoms to the other's, but a twofold screw rotation does. So the two spins' bands are split, with a sign that changes across two surfaces through Γ. Of the orders that were searched, the best that isn't an altermagnet came out no higher than it. That compares the best order of each sort on the structure and k-points of the search's rougher runs, and so leaves out what each gains by relaxing. An order that alternates from cell to cell is no altermagnet. For each of the 7 distinct ways to double the cell, the one that is most like this order was also run, with no atom moved from this order's own relaxed structure. The lowest of those, which alternates across the (100) planes, lies within 0.5 meV per Cu of it, which is too close to rank.", "The splittings leave out spin–orbit coupling, and are between each band and the same band of the other spin at its k-point. The largest splitting found in the top 1 eV of the filled states is 0.082 eV, between −1.06 and −0.98 eV from the valence top, at a point near k = (0.12, 0.3, 0.17). Bands are paired in order of energy, which understates a splitting where they cross. Here k is in the reciprocal axes of the conventional cell.", "The remaining notes are on the crystal's structure and ground state.", "The magnetic order is undecided, since the lowest states are too close to rank with confidence.", "The gap depends on the order: in r²SCAN+rVV10 and on the same k-points, another state, with a net moment of 0.5 μB per formula unit, has a gap that is 0.05 eV narrower."]}, "run_times": {"this_property": ["r²SCAN+rVV10 single point, 8 runs (spin-polarised): from 30 s (52 atoms, 48 k-points) to 2.1 min (104 atoms, 24 k-points) on 16 vCPUs (AMD EPYC), summing to 8.4 min."]}}